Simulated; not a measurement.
{"formula": "BaGe2P2", "space_group": "P4_2mc", "property": "electronic permittivity and Born charges", "method": {"name": "HSE06 perturbation theory, with the ions held, on the structure from r²SCAN", "program": "dft", "known_error": "In our tests of HSE06 on 19 crystals without moments, the electronic permittivity was typically 2% from the measured one, and at worst 35% too low."}, "notes": ["Those differ slightly, which adds to the error of any difference between the runs, and can by itself fail a check.", "The structure's stability wasn't tested in HSE06."], "caution": "Some of these results are doubtful; see the notes after them.", "values": {"electronic_permittivity": null, "refractive_index": null, "principal_refractive_indices": null, "birefringence": null, "reflectance_below_the_gap": null, "electronic_polarisability_Å3_per_formula_unit": null, "electronic_permittivity_tensor": null, "born_charges_e": null}, "structure": {"cell": {"a": 7.66, "c": 8.54}, "sites": [["Ba", "2a", 0, 0, 0], ["Ba", "2c", 0, 0.5, 0.0287], ["Ge", "4e", 0.1666, 0.5, 0.6174], ["Ge", "4e", 0.3321, 0.5, 0.369], ["P", "8f", 0.2349, 0.2503, 0.7588]], "relaxed_in": "r²SCAN", "starting_structure": "a measured one from the Crystallography Open Database"}, "ground_state": {"method": "r²SCAN", "program": "dft", "energy_above_hull_meV_per_atom": 0, "magnetic_order": "none"}, "notes_on_the_results": {"notes": ["The numbers that follow are only as calculated, and are too unsure to count as results. The response to a field didn't converge with the k-points of our usual mesh, and no finer one was run.", "Electronic permittivity ε∞, with the ions held: 10.01 in the plane of a and b and 9.59 along c, with a mean of 9.87. Well below the gap and above the vibrations, the mean gives a refractive index of 3.141, and the birefringence is 0.067, with the lower index for a field along c.", "Born charges in e, as means over directions: Ba1 +3.34 (principal values +2.92, +3.41 and +3.68), Ba2 +2.92 (principal values +1.94, +3.28 and +3.54), Ge1 +1.05 (principal values +0.81, +1.09 and +1.25), Ge2 +1.13 (principal values +0.31, +1.02 and +2.07), P −2.66 (principal values −3.11, −2.73 and −2.13).", "Where the gap without exact exchange is narrow or closed, as it is here, HSE06's electronic permittivity can be far off.", "The remaining notes are on the crystal's structure and ground state.", "At its size, the gap in r²SCAN is typically 20 to 40% too narrow, by our tests, and can be under half the real one."]}, "run_times": {"this_property": ["HSE06 single point (20 atoms, 3×3×3 k-mesh): 37 s on 16 vCPUs (AMD EPYC).", "HSE06 DFPT permittivity and Born charges with their ground state (20 atoms, 3×3×3 k-mesh): 13 min on 32 vCPUs (AMD EPYC).", "r²SCAN DFPT permittivity and Born charges with their ground state (20 atoms, 3×3×3 k-mesh): 88 s on 16 vCPUs (AMD EPYC).", "r²SCAN DFPT permittivity and Born charges with their ground state (20 atoms, 48 k-points, 192-point k-mesh for the density and further k-points of its own for the field's response): 2.2 min on 16 vCPUs (AMD EPYC).", "Together these used 7.8 vCPU-hours."]}}